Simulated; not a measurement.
{"formula": "AgCrSe2", "space_group": "R3m", "property": "spontaneous polarisation and its reversal", "method": {"name": "r²SCAN, by the Berry phase along a path from a relaxed non-polar structure, at 0 K", "program": "The DFT code, with our own scripts for that structure, the path, the branch and the barrier", "known_error": "In our tests on 22 ferroelectric phases, the polarisation at 0 K was typically 28% from the one measured at finite temperature and usually too high, by half or more in all five with barriers under 5 meV per atom. At worst it was 6.6 times the measured one in SrBi₂Ta₂O₉ and 3.5 times in Sn₂P₂S₆, or 1.9 and 2.3 times other published values, which we took up only after seeing those misses. No measurement tests the barrier or the field."}, "notes": ["The polarisation is the change from the reference, a non-polar structure halfway to the reversed crystal, on the one branch that the Berry phase follows over 10 points of a path from there to the crystal, which are interpolated and not relaxed. It is the charge that this route carries, and one that moves other atoms, or turns whole molecules, can give another size or the opposite sign.", "The reference was relaxed with its symmetry held, and is given with its own axes, origin and order of sites.", "The ideal field comes from the path's steepest slope of the energy against the polarisation, with the whole crystal turning over at once. Real crystals switch at far lower fields, by moving the walls between domains, if they don't break down first.", "The remaining notes are on the crystal's structure and ground state.", "r²SCAN can choose the wrong magnetic order, or give one to a crystal that really has none."], "caution": "Some of these results are doubtful; see the notes after them.", "structure": {"cell": {"a": 3.73, "c": 21.102}, "sites": [["Ag", "3a", 0, 0, 0], ["Cr", "3a", 0, 0, 0.151], ["Se", "3a", 0, 0, 0.4169], ["Se", "3a", 0, 0, 0.8801]], "relaxed_in": "r²SCAN", "starting_structure": "a measured one from the Crystallography Open Database"}, "values": {"spontaneous_polarisation_μC_per_cm2": 13.3, "switching_barrier_upper_bound_meV_per_atom": 65.0, "polar_well_depth_upper_bound_meV_per_atom": 11.2, "ideal_switching_field_upper_bound_MV_per_cm": 106, "its_components_along_the_axes_μC_per_cm2": {"c": 13.3}, "quanta_between_branches_μC_per_cm2": {"c": 399}, "shifts_along_the_polarisation_Å": {"Ag": 0.38, "Cr": 0.05, "Se1": -0.13, "Se2": 0.13}, "reference_band_gap_eV": 0.79, "reference_energy_above_the_crystal_meV_per_atom": 11.2, "reference_structure": {"space_group": "R-3m", "cell": {"a": 3.712, "c": 22.914}, "sites": [["Ag", "3a", 0, 0, 0], ["Cr", "3b", 0, 0, 0.5], ["Se", "6c", 0, 0, 0.1081]]}}, "ground_state": {"method": "r²SCAN", "program": "dft", "energy_above_hull_meV_per_atom": 0, "magnetic_order": "antiferromagnetic"}, "notes_on_the_results": {"notes": ["The shifts of the crystal's sites run from the reference to the crystal, and are measured from the mean of the Se atoms. The largest shift in any direction is 1.14 Å, of Ag.", "The path has a hump, 45% of the way from the crystal to the reference. It may be far smaller or absent on a better path, and another route could be easier. Without the hump, the barrier would be the reference's own height.", "The path has a gap at every point that was calculated.", "The remaining notes are on the crystal's structure and ground state.", "Learned potentials relaxed some other structures of this formula and put them higher, and DFT didn't calculate them, so one may still be lower.", "Without a U, the gap in r²SCAN of a compound with moments on an open d shell can be several times too narrow."]}, "run_times": {"this_property": ["r²SCAN relaxation, 3 runs (8 atoms, spin-polarised): from 27 s (120 k-points, 4 steps) to 74 s (128 k-points, 15 steps) on 16 vCPUs, summing to 2.1 min.", "r²SCAN single point with band energies, 3 runs (8 atoms, 200 k-points, spin-polarised): from 13 s (bands at 57 k-points) to 17 s (bands at 219 k-points) on 16 vCPUs (AMD EPYC), summing to 46 s.", "r²SCAN single point with Berry-phase polarisation, 11 runs (8 atoms, 7×7×7 k-mesh, spin-polarised): 36 to 92 s each on 16 vCPUs, summing to 10 min.", "r²SCAN single point with Berry-phase polarisation (8 atoms, 7×7×7 k-mesh, spin-polarised): 78 s on 4 vCPUs (Intel Xeon).", "Together these used 3.6 vCPU-hours."]}}